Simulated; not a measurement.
{"formula": "Sc4Co3Pd", "space_group": "P4/mmm", "property": "relaxed structure and formation energy", "method": {"name": "r²SCAN", "program": "dft", "known_error": "On magnetic metals in our tests, it missed measured formation enthalpies by 0.08 eV per atom and volumes by 2% on average. Its competing phases and elements may have used any of our builds. Put on one zero, their energies agreed within 0.13 meV per atom in nine of ten, but about one magnetic run in fifty ended in another state."}, "notes": ["A learned potential took the relaxation's first steps, and DFT finished it. No distortion of lower symmetry was looked for, except any that an order of spins or orbitals brings, so the crystal may be unstable against one.", "The hull is built from a list of measured and predicted phases of these elements, in the same method. Most of those were relaxed by a learned potential and then loosely by DFT, which in a few left the potential's cell as it was.", "In our tests the cohesive energies of 22 transition metals missed by 0.4 eV per atom on average, and a compound carries its elements' errors in proportion.", "The states at the Fermi level are averaged over about 0.1 eV.", "A label such as Co1 counts that element's sites, in the structure's order.", "The formation energy is relative to hcp Sc (ferromagnetic in r²SCAN, unlike the real metal; the moments lower that metal by about 40 meV per Sc atom), ferromagnetic fcc Co (lower in r²SCAN than its usual form) and fcc Pd (ferromagnetic in r²SCAN, unlike the real metal; the moments lower that metal by about 10 meV per Pd atom).", "Our list of phases has no other structure of this formula, so none was compared.", "r²SCAN puts the magnetic metals Cr, Fe and Co too low in energy beside many of their compounds, so one that has been made can seem unstable, most of all where that element is among its competing phases. In our tests, the formation energies of CoSb, Co₂P, Zr₂Co, HfCo₂, FeGe, FeSi and Cr₃Si lay about 0.1 to 0.2 eV per atom above measured ones, but those of Pt's alloys with Cr or Fe (CrPt₃, FePt, FePt₃ and Fe₃Pt) lay about as far below.", "r²SCAN can give a metal moments that are too large, or that the real one lacks, and can choose the wrong order."], "values": {"formation_energy_eV_per_atom": -0.456, "energy_above_hull_meV_per_atom": 15, "cohesive_energy_eV_per_atom": 4.75, "band_gap_eV": 0.0, "states_at_fermi_level_per_eV_per_atom": 0.36, "unenhanced_sommerfeld_coefficient_mJ_per_K2_per_mol_of_atoms": 0.84, "density_g_per_cm3": 5.92, "volume_Å3_per_atom": 16.23, "magnetic_order": "ferromagnetic", "kind_of_order_is_decided_in_this_method": true, "net_moment_μB_per_formula_unit": 1.34, "dimensions_of_bonding": 3, "is_polar": false, "nearest_neighbours_Å": {"Sc–Co": 2.73, "Sc–Pd": 2.79}, "neighbours": {"Sc": "6 Co (4 at 2.73 and 2 at 2.79 Å), 2 Pd at 2.79 Å and 6 Sc (1 at 3.09, 4 at 3.19 and 1 at 3.30 Å)", "Co1": "8 Sc at 2.73 Å and 6 Co (4 at 3.19 and 2 at 3.20 Å)", "Co2": "8 Sc at 2.79 Å, 4 Pd at 3.19 Å and 2 Co at 3.20 Å", "Co3": "8 Sc at 2.73 Å, 4 Co at 3.19 Å and 2 Pd at 3.20 Å", "Pd": "8 Sc at 2.79 Å and 6 Co (4 at 3.19 and 2 at 3.20 Å)"}, "lowest_mixture_of_other_formulas": [{"formula": "Sc3Co2Pd", "space_group": "P4/mmm", "share_of_atoms": 0.75, "formation_energy_eV_per_atom": -0.53, "structure_is_from": "Alexandria"}, {"formula": "ScCo", "space_group": "Pm-3m", "share_of_atoms": 0.25, "formation_energy_eV_per_atom": -0.295, "structure_is_from": "the Materials Project"}], "energy_above_that_mixture_meV_per_atom": 15}, "structure": {"cell": {"a": 4.508, "c": 6.39}, "sites": [["Sc", "4i", 0, 0.5, 0.2415], ["Co", "1a", 0, 0, 0], ["Co", "1b", 0, 0, 0.5], ["Co", "1c", 0.5, 0.5, 0], ["Pd", "1d", 0.5, 0.5, 0.5]], "relaxed_in": "r²SCAN", "before_relaxation": {"source": "a calculated one from the Alexandria database", "space_group": "P4/mmm", "cell": {"a": 4.466, "c": 6.41}, "sites": [["Sc", "4i", 0, 0.5, 0.2418], ["Co", "1a", 0, 0, 0], ["Co", "1b", 0, 0, 0.5], ["Co", "1c", 0.5, 0.5, 0], ["Pd", "1d", 0.5, 0.5, 0.5]]}}, "run_times": {"relaxation_and_ground_state": ["The learned potential PET-OMat, first guess at the structure, which DFT may not use (8 atoms): 8 s on 4 vCPUs (AMD EPYC).", "r²SCAN single point, 12 runs (8 atoms): from 10 s (72 k-points, spin-polarised) to 31 s (640 k-points, spin-polarised) on 4 vCPUs (AMD EPYC), summing to 3.9 min.", "r²SCAN single point, 9 runs (spin-polarised, light settings): from 14 s (16 atoms, 196 k-points) to 46 s (32 atoms, 96 k-points) on 16 vCPUs (AMD EPYC), summing to 3.8 min.", "r²SCAN relaxation, 3 runs (spin-polarised): from 11 s (8 atoms, 294 k-points, 5 steps) to 92 s (32 atoms, 64 k-points, 6 steps) on 16 vCPUs (AMD EPYC), summing to 1.9 min.", "r²SCAN single point with band energies (8 atoms, 640 k-points, bands at 186 k-points, spin-polarised): 16 s on 16 vCPUs (AMD EPYC).", "Together these used 1.9 vCPU-hours."]}}